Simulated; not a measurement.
{"formula": "CaZnOS", "space_group": "Pca2_1", "property": "spin–orbit splittings at the band edges", "method": {"name": "r²SCAN with spin–orbit coupling", "program": "dft", "known_error": "In our tests on 11 semiconductors with no atom heavier than tellurium, r²SCAN's split-off energies were typically 5% under the measured ones (in Carrier and Wei, arXiv:cond-mat/0403409), while its gaps are usually too narrow, and its spin splittings have had only one test against measurement (Sakano et al., arXiv:1205.3005)."}, "notes": ["The bands, and so the gap, were made self-consistent with spin–orbit coupling, with no atom moved.", "The remaining notes are on the crystal's structure and ground state.", "The gap in r²SCAN is typically 20 to 30% too narrow, by our tests."], "values": {"r²SCAN_gap_without_the_coupling_eV": 2.85, "r²SCAN_gap_with_the_coupling_eV": 2.84, "valence_top_at": "Γ", "conduction_bottom_at": "Γ", "valence_spin_splitting_meV": 0, "valence_spin_splitting_coefficient_α_eV_Å": "under 0.05", "conduction_spin_splitting_meV": 0, "conduction_spin_splitting_coefficient_α_eV_Å": "under 0.05"}, "measured": ["Measured on CaZnSO (P63mc): band gap 4.27 eV (powder, diffuse reflectance).", "Measured on CaZnSO (P63mc): band gap 3.7 eV (experimental value quoted from Sambrook et al. 2007)."], "structure": {"cell": {"a": 5.793, "b": 8.725, "c": 5.595}, "sites": [["Ca", "4a", 0.0007, 0.171, 0], ["Zn", "4a", 0.098, 0.5785, 0.0876], ["O", "4a", 0.0905, 0.5784, 0.4432], ["S", "4a", 0.007, 0.1616, 0.4994]], "relaxed_in": "r²SCAN", "starting_structure": "a calculated one from the Open Quantum Materials Database"}, "ground_state": {"method": "r²SCAN", "program": "dft", "energy_above_hull_meV_per_atom": 53, "magnetic_order": "none"}, "notes_on_the_results": {"notes": ["Without the coupling, neither edge is a threefold level that lies clear of the other bands, so no split-off energy is given.", "Spins at the valence edge: the band's two branches lie within 1 meV of each other. Near Γ they have no splitting that is linear in k, or one with a coefficient under 0.05 eV Å. The fit gives about 0.016, which is too small to be resolved here.", "Spins at the conduction edge: the band's two branches lie within 1 meV of each other. Near Γ they have no splitting that is linear in k, or one with a coefficient under 0.05 eV Å. The fit gives about 0.007, which is too small to be resolved here.", "The remaining notes are on the crystal's structure and ground state.", "Another structure of this formula, one from the Materials Project in space group P6_3mc, lies 48 meV per atom below the crystal."]}, "run_times": {"this_property": ["r²SCAN+SOC single point with band energies (16 atoms, 36 k-points, with a search for the band edges over many further k-points): 44 s on 16 vCPUs (AMD EPYC)."]}}